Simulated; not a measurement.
{"formula": "PtPaO5", "space_group": "C2/c", "property": "relaxed structure and formation energy", "method": {"name": "r²SCAN", "program": "dft", "known_error": "On compounds of Pa to Cm in our tests, with or without rVV10, it missed over 50 measured formation enthalpies by 0.07 to 0.08 eV per atom and 147 volumes by 2.2% on average. Its competing phases and elements may have used any of our builds. Put on one zero, their energies agreed within 0.13 meV per atom in nine of ten, but about one magnetic run in fifty ended in another state."}, "notes": ["A learned potential took the relaxation's first steps, and DFT finished it. No distortion of lower symmetry was looked for, except any that an order of spins or orbitals brings, so the crystal may be unstable against one.", "The values with spin–orbit coupling rest on a further run, with no atom moved. All the others leave it out. With Pa to Cm we haven't tested the coupling's effect on the formation energy against measurement, and it can differ much between functionals and between programs.", "The hull is built from a list of measured and predicted phases of these elements, in the same method. Most of those were relaxed by a learned potential and then loosely by DFT, which in a few left the potential's cell as it was.", "In our tests the cohesive energies of 22 transition metals missed by 0.4 eV per atom on average, and a compound carries its elements' errors in proportion.", "In our tests the cohesive energies of Th to Cm missed by up to 1 eV per atom.", "The states at the Fermi level are averaged over about 0.1 eV.", "A label such as O1 counts that element's sites, in the structure's order.", "The formation energy is relative to fcc Pt, tetragonal Pa and O₂ molecules.", "Our list of phases has no other structure of this formula, so none was compared.", "Few compounds of Pa have been made, so a missing competing phase is likelier than usual.", "Protactinium has no stable isotope, so this crystal is radioactive."], "structure": {"cell": {"a": 8.732, "b": 6.54, "c": 7.437, "beta": 114.75}, "sites": [["Pt", "4a", 0, 0, 0], ["Pa", "4e", 0, 0.4623, 0.25], ["O", "4e", 0, 0.0959, 0.25], ["O", "8f", 0.0114, 0.2989, 0.9674], ["O", "8f", 0.2432, 0.0257, 0.6252]], "relaxed_in": "r²SCAN", "before_relaxation": {"source": "a calculated one from the Alexandria database", "space_group": "C2/c", "cell": {"a": 8.816, "b": 6.604, "c": 7.512, "beta": 114.81}, "sites": [["Pt", "4a", 0, 0, 0], ["Pa", "4e", 0, 0.4636, 0.25], ["O", "4e", 0, 0.0998, 0.25], ["O", "8f", 0.0106, 0.3003, 0.9665], ["O", "8f", 0.2447, 0.0247, 0.6258]]}}, "values": {"formation_energy_eV_per_atom": -2.071, "energy_above_hull_meV_per_atom": 123, "cohesive_energy_eV_per_atom": 5.82, "band_gap_eV": 0.0, "states_at_fermi_level_per_eV_per_atom": 0.42, "unenhanced_sommerfeld_coefficient_mJ_per_K2_per_mol_of_atoms": 0.98, "density_g_per_cm3": 8.72, "volume_Å3_per_atom": 13.77, "magnetic_order": "none", "formation_energy_with_spin_orbit_eV_per_atom": -2.115, "band_gap_with_spin_orbit_eV": 0.0, "states_at_fermi_level_with_spin_orbit_per_eV_per_atom": 0.46, "dimensions_of_bonding": 3, "is_polar": false, "nearest_neighbours_Å": {"Pt–O": 1.94, "Pa–O": 2.04}, "neighbours": {"Pt": "6 O (2 at 1.94, 2 at 1.96 and 2 at 1.98 Å) [PtO₆ octahedron, angles 80 to 100°]", "Pa": "7 O (2 at 2.04, 2 at 2.22 and 3 at 2.40 Å) [distorted PaO₇ pentagonal bipyramid]", "O1": "2 Pt at 1.96 Å (143° apart) and 1 Pa at 2.40 Å", "O2": "1 Pt at 1.98 Å and 2 Pa at 2.22 and 2.40 Å", "O3": "1 Pt at 1.94 Å and 1 Pa at 2.04 Å"}, "shortest_distances_of_other_pairs_Å": {"Pt–Pa": 3.55, "Pt–Pt": 3.72, "Pa–Pa": 3.75}, "lowest_mixture_of_other_formulas": [{"formula": "Pa2O5", "space_group": "R-3m", "share_of_atoms": 0.5, "formation_energy_eV_per_atom": -3.848, "structure_is_from": "our own calculations"}, {"formula": "PtO2", "space_group": "Pnnm", "share_of_atoms": 0.429, "formation_energy_eV_per_atom": -0.625, "structure_is_from": "the Materials Project"}, {"formula": "O2", "space_group": "C2/m", "share_of_atoms": 0.071, "formation_energy_eV_per_atom": -0.028, "structure_is_from": "the Materials Project"}], "energy_above_that_mixture_meV_per_atom": 123}, "notes_on_the_results": {"notes": ["Through its 6 O, Pt shares edges with 2 Pa, and corners with 2 Pt (Pt–O–Pt 143°) and 4 Pa. Through its 7 O, Pa shares edges with 2 Pt and 2 Pa, and corners with 4 Pt.", "No lower state came from starting with parallel or opposed spins. The relaxation ended with a net 0.06 μB in its cell of 14 atoms, which counts as only a trace, so the final run had no spin."]}, "run_times": {"relaxation_and_ground_state": ["The learned potential PET-MAD, first guess at the structure, which DFT may not use (14 atoms): 14 s on 4 vCPUs (AMD EPYC).", "r²SCAN single point, 2 runs (14 atoms): 17 s (128 k-points, light settings) and 19 s (63 k-points, spin-polarised) on 4 vCPUs (Intel Xeon).", "r²SCAN single point, 9 runs: from 7 s (14 atoms, 128 k-points, spin-polarised, light settings) to 63 s (28 atoms, 64 k-points, spin-polarised, light settings) on 16 vCPUs (Intel Xeon), summing to 4.4 min.", "r²SCAN relaxation, 2 runs (14 atoms, 243 k-points, spin-polarised, 7 steps): 64 to 78 s each on 16 vCPUs (Intel Xeon).", "r²SCAN single point with band energies (14 atoms, 245 k-points, bands at 320 k-points): 20 s on 16 vCPUs (Intel Xeon).", "r²SCAN single point with density of states (14 atoms, 128 k-points, 1,024-point k-mesh for the density of states): 16 s on 16 vCPUs (Intel Xeon).", "r²SCAN+SOC single point with density of states (14 atoms, 128 k-points, 1,024-point k-mesh for the density of states): 58 s on 16 vCPUs (Intel Xeon).", "Together these used 2.3 vCPU-hours."]}}